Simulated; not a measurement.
{"formula": "InTiIrO6", "space_group": "P4_2nm", "property": "magnetic ground state among collinear orders", "method": {"name": "r²SCAN", "program": "The DFT code, and the DFT code for spin–orbit coupling, in r²SCAN's locally collinear form", "known_error": "On insulators without a U in our tests, it told rightly whether a magnet has a net moment or is an antiferromagnet in 124 of 135, missed measured ordered moments by 0.4 μB on average, and gave an order to 9 of 22 that really have none. Its competing phases and elements may have used any of our builds. Put on one zero, their energies agreed within 0.13 meV per atom in nine of ten, but about one magnetic run in fifty ended in another state."}, "notes": ["The moments are spins alone, and a site's is that within a sphere whose radius is about 0.4 of its atom's shortest bond. That holds only a third to three quarters of a 4d or 5d ion's spin.", "A label such as O1 counts that element's sites, in the structure's order.", "The values with spin–orbit coupling rest on a further run, with no atom moved and the spins started along c. All the others leave it out.", "The magnetic orders were compared without spin–orbit coupling, which is strong on Ir, and can change which is lowest."], "caution": "Some of these results are doubtful; see the notes after them.", "structure": {"cell": {"a": 4.655, "c": 9.427}, "sites": [["In", "2a", 0, 0, 0], ["Ti", "2a", 0, 0, 0.3341], ["Ir", "2a", 0, 0, 0.6665], ["O", "4c", 0.1803, 0.1803, 0.4983], ["O", "4c", 0.2032, 0.2032, 0.8211], ["O", "4c", 0.2091, 0.2091, 0.1783]], "relaxed_in": "r²SCAN", "starting_structure": "a calculated one from the Alexandria database"}, "values": {"magnetic_order": "antiferromagnetic", "kind_of_order_is_decided_in_this_method": true, "net_moment_μB_per_formula_unit": 0.0, "site_moments_μB": {"Ir": [0.76, -0.76], "O1": [0.06, -0.06], "O2": [0.04, -0.04], "O3": [0.16, -0.16]}, "with_spin_orbit": {"sizes_of_spin_moments_μB": {"Ir": 0.67, "O": {"from": 0.03, "to": 0.15}}}, "without_it_on_the_same_k_points": {"sizes_of_spin_moments_μB": {"Ir": 0.77, "O": {"from": 0.03, "to": 0.16}}}, "list_of_orders": [{"order": "the ground state's order (spins opposed in all of the Ir–Ir pairs at 4.65 Å and half at 5.75 Å)", "energy_meV_per_magnetic_atom": -28}, {"order": "spins opposed in half of the Ir–Ir pairs at 4.65 Å and half at 5.75 Å", "energy_meV_per_magnetic_atom": -18.1}, {"order": "parallel spins", "energy_meV_per_magnetic_atom": 0}, {"order": "spins opposed in none of the Ir–Ir pairs at 4.65 Å and half at 5.75 Å", "energy_meV_per_magnetic_atom": 1.3}]}, "ground_state": {"method": "r²SCAN", "program": "The DFT code, and the DFT code for spin–orbit coupling, in r²SCAN's locally collinear form", "energy_above_hull_meV_per_atom": 58}, "notes_on_the_results": {"notes": ["By their coarse meshes of k-points, the list's energies can be several meV off.", "Spins are opposed in all of the Ir–Ir pairs at 4.65 Å and in half at 5.75 Å. The spins form alternating (110) layers, 3.3 Å apart.", "This is the lowest state found from eight collinear starts. The list's distances and energies, per Ir, are from rougher runs with fewer k-points, on the structure relaxed from parallel spins. With the two compared states relaxed and with the full k-points, this state lies 29 meV per Ir below parallel spins. The list leaves out further states, from +2.5 up.", "Without a U, the gap in r²SCAN of a compound with moments on an open d shell can be several times too narrow.", "By the formula's charges, its Ir has four 5d electrons, and in an octahedron spin–orbit coupling usually leaves such an ion with no moment (J = 0). So the real crystal may well have no moments on Ir, and no order of them. In our tests K₂OsBr₆ and Ba₂YIrO₆ kept their moments even with the coupling, though both are really non-magnetic (Warzanowski et al., doi:10.1103/PhysRevB.108.125120, 2023; and Hammerath et al., arXiv:1707.06027, 2017).", "The two runs' gaps are 0.42 eV with the coupling and 0.38 eV without it, and the gap that is given adds that change to the ground state's own.", "With spin–orbit coupling, Ir's spin density can point many ways within each atom, and r²SCAN has no unique form for that. The run with it takes the locally collinear form, which follows the spin's direction at each point. The gap and Ir's spin can depend strongly on that choice, and on the code. The projected form, which is the DFT code's default and takes only the spin along one axis, tends to give narrower gaps, and the multicollinear form wider ones. None is known to be the most accurate.", "The integral of the spin density's size, whatever its direction, is 1.67 μB per formula unit with the coupling and 1.86 without it."]}}